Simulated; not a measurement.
{"formula": "MgO", "space_group": "P6_3/mmc", "property": "Seebeck coefficient against doping and temperature", "of": {"carriers": "electrons"}, "method": {"name": "Boltzmann equation at a constant relaxation time, on HSE06's bands with spin–orbit coupling, as our own script fitted them to its levels and r²SCAN's", "program": "The DFT code and BoltzTraP2 26.3.1", "known_error": "In our only tests with gaps over 1 eV in r²SCAN, on three oxides and TiCoSb, whose gaps reach 2.2 eV, it fell short of all 14 measured coefficients, typically by a third."}, "notes": ["BoltzTraP2 interpolated the bands from 113 k-points that symmetry leaves distinct, and misses further points near the edges by about 1 meV.", "Each mass is that of one parabolic band with as many electrons and the same conductivity or Seebeck coefficient.", "The values without an axis are for grains of all orientations side by side.", "While one sign of carrier conducts, the coefficient depends on how the relaxation time changes with energy, and not on its length. The second set of values has scattering in proportion to the density of states, which in doped crystals missed measurements by more, nearly always falling short, and sometimes had the wrong sign.", "The highest power factor is sought among the dopings of 10¹⁷ to 10²¹ per cm³ that give the coefficient the carriers' own sign, and leave the Fermi level within 0.5 eV of the gap.", "Doping only moves the Fermi level in the static crystal's bands, which is crude at 10²¹ per cm³. Phonon drag and polarons are left out, and whether the crystal can be so doped or so heated isn't calculated.", "The remaining notes are on the crystal's structure and ground state.", "The gap in r²SCAN is typically 20 to 30% too narrow, by our tests."], "caution": "Some of these results are doubtful; see the notes after them.", "values": {"net_doping_per_cm3": [1e+18, 1e+19, 1e+20, 1e+21], "seebeck_coefficient_microvolt_per_K": {"300 K": [-368, -181, -53, null], "600 K": [-458, -263, -99, null], "900 K": [-511, -315, -138, null]}, "seebeck_coefficient_with_scattering_by_density_of_states_microvolt_per_K": {"300 K": [-319, -140, -32, null], "600 K": [-409, -218, -66, null], "900 K": [-461, -266, -97, null]}, "seebeck_coefficient_by_axis_microvolt_per_K": {"a": {"300 K": [-368, -181, -53, null], "600 K": [-458, -264, -100, null], "900 K": [-511, -315, -138, null]}, "c": {"300 K": [-367, -180, -52, null], "600 K": [-457, -263, -99, null], "900 K": [-510, -314, -137, null]}}, "conductivity_over_relaxation_time_1e18_per_ohm_m_s": {"300 K": [0.074, 0.74, 7.0, null], "600 K": [0.072, 0.72, 6.9, null], "900 K": [0.07, 0.7, 6.8, null]}, "conductivity_over_relaxation_time_by_axis_1e18_per_ohm_m_s": {"a": {"300 K": [0.077, 0.77, 7.3, null], "600 K": [0.076, 0.75, 7.2, null], "900 K": [0.074, 0.73, 7.1, null]}, "c": {"300 K": [0.068, 0.67, 6.3, null], "600 K": [0.066, 0.65, 6.2, null], "900 K": [0.064, 0.63, 6.1, null]}}, "fermi_level_above_the_conduction_band_bottom_eV": {"300 K": [-0.04, 0.03, 0.2, null], "600 K": [-0.14, -0.02, 0.19, null], "900 K": [-0.27, -0.08, 0.17, null]}, "conductivity_mass_in_electron_masses": {"300 K": [0.38, 0.38, 0.4, null], "600 K": [0.39, 0.39, 0.41, null], "900 K": [0.4, 0.4, 0.42, null]}, "seebeck_mass_in_electron_masses": {"300 K": [0.37, 0.38, 0.38, null], "600 K": [0.38, 0.38, 0.38, null], "900 K": [0.38, 0.38, 0.39, null]}, "highest_power_factor_over_relaxation_time_1e10_W_per_m_K2_s": {"300 K": 2.6, "600 K": 7.1, "900 K": 13}, "doping_at_that_power_factor_per_cm3": {"300 K": 2e+19, "600 K": 6e+19, "900 K": 1e+20}, "seebeck_coefficient_at_that_power_factor_microvolt_per_K": {"300 K": -130, "600 K": -131, "900 K": -135}, "gap_of_these_bands_eV": 5.04}, "structure": {"cell": {"a": 3.484, "c": 4.186}, "sites": [["Mg", "2c", "1/3", "2/3", 0.25], ["O", "2d", "1/3", "2/3", 0.75]], "relaxed_in": "r²SCAN", "starting_structure": "a calculated one from the Open Quantum Materials Database"}, "ground_state": {"method": "r²SCAN", "program": "dft", "energy_above_hull_meV_per_atom": 62, "magnetic_order": "none"}, "notes_on_the_results": {"notes": ["The bands are r²SCAN's, corrected by a fit to HSE06's own levels at 66 k-points. Near the edges the fit misses a point that is left out of it by about 1 meV, on average.", "The bands have a gap of 5.04 eV, against a gap of 4.09 eV in r²SCAN with spin–orbit coupling.", "Within 0.3 eV of their bottom, the conduction bands have minima at Γ (one valley).", "A null Seebeck coefficient at one doping is where the Fermi level would lie over 0.5 eV beyond the gap, which wasn't calculated.", "The remaining notes are on the crystal's structure and ground state.", "The crystal lies 62 meV per atom above another structure of this formula, a measured one (COD 9006768) in space group Fm-3m."]}, "run_times": {"this_property": ["r²SCAN+SOC single point with band energies, 4 runs (4 atoms, 294 k-points): from 6 s (bands at 44 k-points) to 10 s (bands at 80 k-points) on 4 vCPUs (Intel Xeon), summing to 30 s.", "Gaussian-process model of a hybrid's correction to the bands, 3 runs: 2 s each on 4 vCPUs (Intel Xeon), summing to 6 s.", "HSE06+SOC single point with band energies, 2 runs (4 atoms, 135 k-points, light settings): 18 s (bands at 20 k-points) and 24 s (bands at 28 k-points) on 16 vCPUs (Intel Xeon).", "BoltzTraP2, band interpolation and Boltzmann transport (4 atoms, 4 bands, 113 irreducible k-points): 11 s on 4 vCPUs (Intel Xeon).", "BoltzTraP2, band interpolation and search for valleys (4 atoms, 4 bands, 113 irreducible k-points): 5 s on 4 vCPUs (Intel Xeon).", "Together these used 15 vCPU-minutes."]}}